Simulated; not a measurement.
{"formula": "RhSbP", "space_group": "P2_1/c", "property": "surface energy and band edges", "of": {"face": "(1 0 0)", "termination": "Sb, with Rh at 0.78 Å beneath it as cut"}, "method": {"name": "r²SCAN on a slab, with HSE06 for the band edges that are marked so", "program": "dft", "known_error": "In our tests on ten faces, ionisation energies were on average 0.4 eV off in HSE06 and 0.8 in r²SCAN, and up to 1.1 and 1.7 too low (MgO), and seven faces' affinities 0.3 and 0.4 eV off on average, and up to 0.9 and 1.2; the surface energy is untested."}, "notes": ["The band edges given are the crystal's own.", "The surface stress is rough: in our test on one face of a metal, it went from 0.8 to 1.9 N/m with the mesh and the thickness.", "The cut breaks 10.3 Rh–Sb (2.68 Å) bonds per nm², for the two new faces together.", "The slab is bare and stoichiometric. A learned potential (PET-OMat) chose its cut and starting positions, from which r²SCAN relaxed it, with its middle held. A reconstruction may have been missed.", "The values leave out spin–orbit coupling."], "caution": "Some of these results are doubtful; see the notes after them.", "structure": {"cell": {"a": 6.239, "b": 6.199, "c": 6.256, "beta": 113.52}, "sites": [["Rh", "4e", 0.2058, 0.0158, 0.2032], ["Sb", "4e", 0.3421, 0.6237, 0.1402], ["P", "4e", 0.1488, 0.1364, 0.8273]], "relaxed_in": "r²SCAN", "starting_structure": "a calculated one from the Alexandria database", "slab": {"atoms": 36, "thickness_A": 17.2, "surface_cell": {"a": 6.2, "b": 6.26, "gamma": 90.0}}}, "values": {"surface_energy_J_per_m2": 1.07, "ionisation_energy_eV": 4.9, "electron_affinity_eV": 4.36, "ionisation_energy_hse06_eV": 5.0, "electron_affinity_hse06_eV": 4.27, "work_function_eV": 5.05, "gap_at_face_eV": 0.0, "tensile_surface_stress_averaged_over_directions_N_per_m": 1.6, "outer_atoms_move_out_from_slab_middle_A": {"Sb": 0.04}}, "ground_state": {"method": "r²SCAN", "program": "dft", "energy_above_hull_meV_per_atom": 0, "magnetic_order": "none"}, "notes_on_the_results": {"notes": ["The face has states of its own at the Fermi level. Moments or a larger reconstruction could open a gap and lower the energy.", "In the slab's middle the Fermi level lies 0.2 eV under the crystal's gap. In a thick crystal, charge would pass between the face and the inside and bend the bands, so the ionisation energy and the affinity may be too low by about as much.", "The band edges in HSE06 rest on its gap for the crystal, of 0.73 eV. In our tests on eight semiconductors of Ru or Ir, HSE06's gaps were 0.3 eV wider than measured on average, and r²SCAN's were the nearer in six.", "HSE06 was run on a mesh that is coarse for a slab with no gap, so its band edges are less sure.", "The remaining notes are on the crystal's structure and ground state.", "Without spin–orbit coupling, a narrow gap in r²SCAN of a compound of Sb, Te, Hg or Tl can be too wide as well as too narrow."]}, "run_times": {"this_property": ["The learned potential PET-OMat, first guess at the structure, which DFT may not use (12 atoms): 9 s on 4 vCPUs (Intel Xeon).", "The learned potential PET-OMat, screening and relaxations of candidate slabs, 3 runs (at most 128 atoms): from 40 s (1 face) to 3.9 min (14 faces) on 16 vCPUs (Intel Xeon), summing to 5.6 min.", "r²SCAN relaxation in a fixed cell, 8 runs (cell with vacuum): from 22 s (24 atoms, 16 k-points, 6 steps) to 93 s (36 atoms, 36 k-points, 6 steps) on 16 vCPUs (Intel Xeon), summing to 5.7 min.", "r²SCAN single point, 9 runs: from 17 s (24 atoms, 25 k-points, cell with vacuum) to 68 s (36 atoms, 81 k-points, cell with vacuum) on 16 vCPUs (Intel Xeon), summing to 5.3 min.", "r²SCAN single point, 3 runs: from 20 s (12 atoms, 150 k-points) to 36 s (24 atoms, 16 k-points, cell with vacuum) on 4 vCPUs (Intel Xeon), summing to 77 s.", "r²SCAN single point with band energies, 2 runs (36 atoms, cell with vacuum): 58 s (25 k-points, bands at 20 k-points) and 72 s (81 k-points, bands at 16 k-points) on 16 vCPUs (Intel Xeon).", "r²SCAN single point with band energies, 2 runs (12 atoms, bands at 1 k-point): 10 s (72 k-points) and 18 s (96 k-points) on 4 vCPUs (Intel Xeon).", "HSE06 single point with band energies (12 atoms, 72 k-points, bands at 8 k-points): 38 s on 16 vCPUs (Intel Xeon).", "HSE06 single point, 3 runs (24 atoms, cell with vacuum): from 66 s (9 k-points) to 1.7 min (16 k-points) on 16 vCPUs (Intel Xeon), summing to 4.5 min.", "Together these used 6.5 vCPU-hours.", "These runs were for 3 cuts of its faces together."]}}